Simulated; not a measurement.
{"formula": "In4Se3", "space_group": "Pnnm", "property": "doping limits", "method": {"name": "r²SCAN+rVV10 supercells of the charged native defects, at one k-point, corrected for their size, and set against HSE06's band edges", "program": "VASP 6.6.1, with our DFT code for the band edges and the permittivity, and pydefect 0.10.1 for the correction", "known_error": "Where two crystals' limits differed by 0.75 eV or more, the one with the lower value had reached the higher measured carrier density in 26 of 26 p-type pairs, mostly against three oxides, and 36 of 47 n-type ones, and in wide gaps the limits can be too hopeful by 0.7 eV or more."}, "notes": ["A limit is the Fermi level at which the first of these native defects costs nothing, and says nothing of whether a dopant dissolves or is shallow."], "caution": "The crystal's structure or ground state is in some doubt; see the notes after the results.", "values": {"host_band_gap_eV": 0.6, "p_type_limit_above_valence_band_eV": 0.25, "n_type_limit_below_conduction_band_eV": -0.2, "growth_for_these_limits": "the only one that competing phases leave"}, "structure": {"cell": {"a": 12.369, "b": 15.302, "c": 4.099}, "sites": [["In", "4g", 0.0251, 0.1865, 0], ["In", "4g", 0.1048, 0.4253, 0], ["In", "4g", 0.1434, 0.0327, 0], ["In", "4g", 0.1607, 0.7099, 0], ["Se", "4g", 0.3432, 0.4241, 0], ["Se", "4g", 0.3484, 0.0957, 0], ["Se", "4g", 0.3609, 0.7704, 0]], "relaxed_in": "r²SCAN+rVV10", "starting_structure": "a calculated one from the Materials Project"}, "ground_state": {"method": "r²SCAN+rVV10", "program": "our DFT code", "energy_above_hull_meV_per_atom": 9, "magnetic_order": "none"}, "notes_on_the_results": {"notes": ["The limits are from vacancies of In and Se; the vacancy of a whole In₃ group; interstitial In and Se; the antisites In on Se and Se on In. Of the sites of In, only three were calculated. Net charges are in brackets, with any spin. The elements' usual charges are no guide here, so each is taken with its electrons paired at growing charges of both signs, up to one that is too great for it, and beyond 4 only as far as its ions' full charges lead. Unpaired electrons are tried where one of those states has a level for them. A listed state needn't be the defect's stable one anywhere in the gap, and at a high charge may include carriers that the host traps beside it. A defect that rebuilds its bonds in a way that wasn't calculated may cost less, which would make a limit too hopeful. No group was calculated as an interstitial. The supercell has 84 atoms, and its images lie 12.3 Å apart. There, at one mean-value k-point, away from Γ, VASP relaxed 147 defect structures with PBEsol, and then, with r²SCAN+rVV10, each defect's best at each charge that it held. A relaxation stops, often at its first step in the second functional, once it is predicted to gain under 4 meV more in the first or 8 meV in the second, and that gain is counted. One that runs out of steps may have up to 50 meV left. The size correction (after Kumagai and Oba) uses a static permittivity of 22 to 31 by axis, from our DFT code's perturbation theory with r²SCAN. That functional gives this crystal a direct gap of only 0.44 eV, so the permittivity is a rough one, from a coarse k-mesh that avoids the points of high symmetry.", "Aligned by the mean electrostatic potential, HSE06's valence-band top lies 0.11 eV below r²SCAN+rVV10's, and its conduction-band bottom 0.08 eV above r²SCAN+rVV10's, whose gap is 0.40 eV with the supercell's settings. The chemical potentials are bounded by the crystal's competing phases, calculated in our DFT code with r²SCAN+rVV10 at 0 K. Any lower form of its own formula is ignored. These energies put the crystal 9 meV per atom above its competing phases of other formulas, which is within the functional's error, so it is taken as level with them, which narrows the chemical potentials' range or fixes them.", "p-type limit: 0.25 eV, counted from the valence-band top into the gap. With the Fermi level there, interstitial In (3+) costs nothing. This gap is too narrow, beside the method's error, to tell whether p-type doping is hindered. This is with chemical potentials, counted from the elements at 0 K, of 0.00 eV for In and −1.31 eV for Se, in equilibrium with elemental In and solid InSe from the Materials Project.", "In that growth, with the Fermi level at the valence-band top, the formation energies, in the order in which the donors would pin it, are −0.76 eV for interstitial In (3+), 0.09 eV for In on Se (3+), 0.21 eV for interstitial In (2+, spin 1/2), 1.01 eV for In on Se (5+), 0.43 eV for In on Se (2+, spin 1/2), 1.06 eV for In on Se (4+, spin 1/2), 0.65 eV for the Se vacancy (2+), 0.43 eV for interstitial In (+), 2.72 eV for interstitial Se (4+), 0.75 eV for In on Se (+), 1.66 eV for interstitial Se (2+), 2.55 eV for interstitial Se (3+, spin 1/2), 2.58 eV for Se on In (3+) and 2.83 eV for Se on In (+). Where a defect costs more at a greater charge, by these energies it never takes that charge with the Fermi level in the gap. For the In₃ vacancy (+) there is only a rough estimate from PBEsol, by which it would pin the Fermi level later. Interstitial In (3+) has 2 In at 2.76 Å and 4 Se at 3.06 to 3.09 Å, and 2 In atoms have moved 1.0 Å away from it.", "n-type limit: −0.20 eV, counted from the conduction-band bottom into the gap, and so inside the band. Only with the Fermi level there would the In vacancy (−) cost nothing. By HSE06's edges that is too near the edge to tell whether n-type doping is hindered. This is in the same growth.", "In that growth, with the Fermi level at the conduction-band bottom, the formation energies, in the order in which the acceptors would pin it, are 0.20 eV for the In vacancy (−), 1.14 eV for the In vacancy (3−), 1.64 eV for In on Se (3−), 2.31 eV for the Se vacancy (4−), 1.80 eV for the Se vacancy (3−, spin 1/2), 1.23 eV for the Se vacancy (2−), 3.12 eV for the In₃ vacancy (5−), 1.39 eV for the In vacancy (2−, spin 1/2), 1.56 eV for In on Se (2−, spin 1/2), 2.53 eV for Se on In (3−), 1.12 eV for the Se vacancy (−, spin 1/2), 3.41 eV for interstitial In (3−), 1.26 eV for In on Se (−), 2.76 eV for interstitial In (2−, spin 1/2), 2.92 eV for Se on In (2−, spin 1/2), 3.56 eV for interstitial Se (2−), 2.13 eV for interstitial In (−) and 2.42 eV for Se on In (−). Where a defect costs more at a greater charge, by these energies it never takes that charge with the Fermi level in the gap. Around the In vacancy (−), its 5 nearest Se (at first 2.95 to 3.37 Å away) move by under 0.05 Å on average, and its nearest In (at first 3.46 Å away) moves about 0.05 Å inwards.", "The In vacancy (+), the Se vacancy (4+), the Se vacancy (3+), the In₃ vacancy (3+), Se on In (2+), the In₃ vacancy (−) and the In₃ vacancy (3−) are left out, since each doesn't hold that charge here, and takes electrons from the valence band or from distant atoms. The In₃ vacancy (7−), the In₃ vacancy (6−), interstitial Se (4−), interstitial Se (−), interstitial Se (3−), Se on In (5−) and Se on In (4−) are left out, since each doesn't hold that charge here, and gives electrons to the conduction band or to distant atoms. Whether a defect holds a charge was tested only in PBEsol or r²SCAN, so a state that is left out might be held with the Fermi level between r²SCAN's band edge and HSE06's. The n-type limit lies beyond r²SCAN's own band edge, so such a state could pin the Fermi level sooner. A hole or an electron in a wide orbital that is made of a band's own states is taken to move with that band's edge from r²SCAN to HSE06. The formation energies above include that change, which is 0.21 eV for interstitial Se (4+), 0.11 eV for interstitial Se (3+, spin 1/2), 0.11 eV for In on Se (4+, spin 1/2), 0.17 eV for the Se vacancy (4−), 0.08 eV for the Se vacancy (3−, spin 1/2), 0.17 eV for interstitial In (3−), 0.08 eV for interstitial In (2−, spin 1/2), 0.17 eV for interstitial Se (2−), 0.08 eV for In on Se (2−, spin 1/2) and 0.11 eV for Se on In (2−, spin 1/2).", "The remaining notes are on the crystal's structure and ground state.", "In r²SCAN+rVV10, a gap as narrow as this crystal's is often half the real one, or less."]}, "run_times": {"this_property": ["Our DFT code, r²SCAN single point (28 atoms, 12 k-points): 23 s on 4 vCPUs (AMD EPYC).", "Our DFT code, r²SCAN single point (28 atoms, 60 k-points): 19 s on 16 vCPUs (AMD EPYC).", "Our DFT code, r²SCAN single point with band energies, 4 runs (28 atoms, 32 k-points): from 16 s (bands at 7 k-points) to 42 s (bands at 70 k-points) on 16 vCPUs (AMD EPYC), summing to 95 s.", "Our DFT code, r²SCAN single point with band energies (28 atoms, 24 k-points, bands at 4 k-points): 49 s on 4 vCPUs (Intel Xeon Platinum 8488C).", "Our DFT code, HSE06 single point with band energies (28 atoms, 12 k-points, bands at 3 k-points): 3.5 min on 32 vCPUs (Intel Xeon).", "Our DFT code, r²SCAN DFPT permittivity and Born charges with their ground state (28 atoms, 12 k-points): 12 min on 16 vCPUs (AMD EPYC).", "Our DFT code, r²SCAN DFPT Γ-point phonons with their ground state (28 atoms, 12 k-points): 4.1 min on one H100 GPU.", "pydefect, finite-size charge corrections, 182 runs: 2 to 4 s each on 4 vCPUs, summing to 6.7 min.", "Its runs, timed or not, include those on the perfect crystal, and any on an element, but not those behind its hull of competing phases."]}}